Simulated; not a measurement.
{"material": "amorphous Si₀.₈Hf₀.₂O₂ on monolayer WSe₂", "family": "amorphous insulators on monolayer channels", "design": {"channel": "WSe2", "host": "Si", "guest": "Hf", "share": 0.2, "nitrogen": 0}, "what": "one cell of amorphous Si₀.₈Hf₀.₂O₂", "formula": "Hf7O70Si28", "method": "Quenched from the melt with the learned potential PET-MAD, which also gave the vibrations, and relaxed with its cell in r²SCAN (our DFT code). The gap with vibrations is from one snapshot, so its difference from the gap at rest is noisy. A gap is at Γ. It passes over one filled level for every 20 anions, and up to as many empty ones that are spread over fewer than ten atoms. The optical permittivity is from r²SCAN in VASP.", "check_against_measurements": {"summary": "This method failed its check, against 20 barriers for holes by photoemission on MoS₂ and WS₂ of one or more layers. A change of insulator was 1.31 eV off (root mean square), where 0.5 was allowed and predicting no change gives 1.28. The values were 1.0 eV off, and the worst, one each of TiO₂ and ZnO, 2.5 eV. Three changes of channel on silica were 0.95 eV off, against 0.57. Six conduction edges by internal photoemission were from 0.4 eV too low to 1.4 eV too high. These figures are from before hydrogen was tethered to the anions in the melt. The channel's gap, which the barrier for electrons subtracts, is unchecked, as are the density, the permittivity and the bonds.", "properties": {}}, "caveats": ["By our own rule, a cell is partly crystallised if its cations' strongest Bragg peak is over half a perfect crystal's. Glassy ones have 0.15 to 0.4 of it, and some lie between.", "The hybrid's gaps of these glasses can miss those of real films by about 2 eV either way. Silica's is 9.9 eV against a measured 8.9 (Afanas'ev and Stesmans, 2000)."], "quench_ps": 13.8, "partly_crystallised": false, "density_g_cm3": 3.176, "optical_permittivity_zz": 2.317, "gap_ev": {"r2scan": 5.39, "hse06": 6.458, "dielectric_dependent_pbe0": 9.042, "dielectric_dependent_pbe0_with_vibrations": 8.847}, "cations": {"Hf": {"anions_around": 5.571, "median_bond_angstrom": 2.026}, "Si": {"anions_around": 4.0, "median_bond_angstrom": 1.62}}, "largest_force_left_ev_angstrom": 0.036, "structure_from_learned_potential": {"lattice_angstrom": [[11.83, 0.0, 0.0], [0.0, 11.83, 0.0], [0.0, 0.0, 11.83]], "sites_fractional": [["Si", 0.8718, 0.8213, 0.9397], ["O", 0.6653, 0.1444, 0.1052], ["Si", 0.2402, 0.0163, 0.3155], ["Si", 0.1886, 0.8161, 0.0173], ["Hf", 0.1469, 0.4039, 0.6387], ["O", 0.4556, 0.2319, 0.1186], ["O", 0.6176, 0.5903, 0.9596], ["Si", 0.3124, 0.995, 0.7165], ["Si", 0.2769, 0.6549, 0.5788], ["O", 0.0142, 0.1145, 0.5571], ["Si", 0.9463, 0.4372, 0.1943], ["O", 0.6078, 0.621, 0.51], ["O", 0.4213, 0.9596, 0.6407], ["O", 0.8064, 0.0473, 0.4954], ["O", 0.3533, 0.7046, 0.2449], ["O", 0.2295, 0.2479, 0.0957], ["O", 0.5349, 0.5248, 0.3199], ["Si", 0.3568, 0.2323, 0.759], ["O", 0.2702, 0.5182, 0.6031], ["O", 0.3096, 0.8341, 0.0779], ["O", 0.3886, 0.6474, 0.013], ["Si", 0.0022, 0.436, 0.8952], ["O", 0.3404, 0.0611, 0.0477], ["Hf", 0.6864, 0.7252, 0.0921], ["Hf", 0.6921, 0.0114, 0.0071], ["O", 0.4011, 0.1862, 0.8786], ["Si", 0.5561, 0.9569, 0.6158], ["O", 0.0218, 0.4224, 0.5241], ["O", 0.8486, 0.3996, 0.1095], ["O", 0.0215, 0.1588, 0.0954], ["O", 0.4688, 0.2789, 0.6899], ["O", 0.3089, 0.9021, 0.3495], ["O", 0.484, 0.4819, 0.0989], ["O", 0.5866, 0.8226, 0.6076], ["Hf", 0.1113, 0.8078, 0.7651], ["O", 0.7804, 0.0561, 0.8736], ["O", 0.6846, 0.4159, 0.4346], ["Si", 0.579, 0.4778, 0.1993], ["Hf", 0.7383, 0.4552, 0.9961], ["O", 0.3196, 0.1139, 0.2579], ["O", 0.8968, 0.9495, 0.24], ["O", 0.173, 0.7014, 0.6528], ["Si", 0.3969, 0.7363, 0.1172], ["Si", 0.0945, 0.2724, 0.0794], ["O", 0.9761, 0.5702, 0.177], ["Si", 0.4105, 0.0567, 0.9325], ["O", 0.6572, 0.2559, 0.5814], ["O", 0.1187, 0.9307, 0.0067], ["Si", 0.5737, 0.501, 0.4495], ["O", 0.8373, 0.1466, 0.6862], ["O", 0.0612, 0.3658, 0.1743], ["O", 0.6608, 0.2221, 0.7927], ["O", 0.5386, 0.0159, 0.9466], ["Si", 0.7777, 0.8863, 0.2455], ["Si", 0.1188, 0.1701, 0.4838], ["O", 0.6982, 0.945, 0.3409], ["O", 0.0611, 0.3275, 0.9573], ["O", 0.6302, 0.3324, 0.9969], ["O", 0.8649, 0.44, 0.887], ["O", 0.1807, 0.2604, 0.5628], ["Si", 0.9684, 0.3464, 0.4271], ["O", 0.05, 0.2438, 0.3876], ["O", 0.1111, 0.7244, 0.0882], ["O", 0.4686, 0.7742, 0.4266], ["Si", 0.4826, 0.5531, 0.9777], ["Si", 0.3353, 0.168, 0.1325], ["O", 0.5299, 0.7618, 0.1262], ["O", 0.8947, 0.7048, 0.0204], ["O", 0.9519, 0.811, 0.8275], ["O", 0.6966, 0.9046, 0.1342], ["O", 0.4358, 0.5035, 0.8586], ["Si", 0.6069, 0.3031, 0.6995], ["O", 0.9107, 0.4137, 0.3262], ["Si", 0.6881, 0.0488, 0.4242], ["Hf", 0.0137, 0.9971, 0.1234], ["O", 0.577, 0.0248, 0.499], ["Si", 0.8821, 0.1369, 0.5606], ["O", 0.6408, 0.0176, 0.7045], ["Si", 0.3469, 0.7721, 0.3632], ["O", 0.774, 0.75, 0.2384], ["O", 0.2899, 0.3521, 0.7456], ["O", 0.0541, 0.4363, 0.7687], ["Si", 0.5223, 0.723, 0.5405], ["O", 0.3467, 0.9721, 0.8465], ["O", 0.2014, 0.7641, 0.89], ["Si", 0.5905, 0.2582, 0.108], ["O", 0.1937, 0.9338, 0.6945], ["O", 0.7336, 0.8126, 0.9406], ["O", 0.6878, 0.5505, 0.1518], ["O", 0.2943, 0.1297, 0.6971], ["O", 0.6155, 0.3454, 0.2134], ["O", 0.1983, 0.0734, 0.435], ["O", 0.1352, 0.9844, 0.239], ["Hf", 0.4308, 0.4635, 0.6948], ["O", 0.0437, 0.5501, 0.9624], ["O", 0.4771, 0.4485, 0.5277], ["Si", 0.0099, 0.637, 0.0629], ["O", 0.4136, 0.6699, 0.6187], ["O", 0.6027, 0.4355, 0.7196], ["O", 0.2656, 0.7005, 0.4508], ["Si", 0.7293, 0.1066, 0.7623], ["O", 0.8548, 0.2679, 0.4887], ["O", 0.6812, 0.1811, 0.3788], ["Si", 0.7101, 0.2866, 0.461], ["O", 0.8928, 0.9347, 0.0129]]}, "structure_after_r2scan": {"lattice_angstrom": [[11.467, -0.025, 0.088], [-0.025, 11.85, -0.004], [0.088, -0.004, 12.142]], "sites_fractional": [["Si", 0.8689, 0.8204, 0.9462], ["O", 0.6863, 0.1455, 0.0989], ["Si", 0.24, 0.0167, 0.3181], ["Si", 0.1884, 0.8265, 0.0226], ["Hf", 0.1436, 0.4016, 0.6442], ["O", 0.4658, 0.2223, 0.1166], ["O", 0.6175, 0.591, 0.968], ["Si", 0.3125, 0.9936, 0.7189], ["Si", 0.2774, 0.6527, 0.5801], ["O", 0.0126, 0.0955, 0.5265], ["Si", 0.9521, 0.4403, 0.199], ["O", 0.6118, 0.6221, 0.4926], ["O", 0.4155, 0.9413, 0.6422], ["O", 0.793, 0.0428, 0.4798], ["O", 0.3325, 0.6961, 0.2477], ["O", 0.2349, 0.2427, 0.0998], ["O", 0.5257, 0.5103, 0.3197], ["Si", 0.3606, 0.232, 0.7584], ["O", 0.2693, 0.5171, 0.6073], ["O", 0.312, 0.8338, 0.0837], ["O", 0.3778, 0.6391, 0.0214], ["Si", 0.0104, 0.4401, 0.9024], ["O", 0.3438, 0.0576, 0.0416], ["Hf", 0.6828, 0.7257, 0.0966], ["Hf", 0.7039, 0.0116, 0.0013], ["O", 0.3981, 0.19, 0.878], ["Si", 0.5525, 0.9537, 0.6101], ["O", 0.0185, 0.4223, 0.53], ["O", 0.8521, 0.4016, 0.117], ["O", 0.0152, 0.1679, 0.0972], ["O", 0.4783, 0.2807, 0.6956], ["O", 0.2938, 0.8941, 0.3479], ["O", 0.4826, 0.4756, 0.0989], ["O", 0.5944, 0.8244, 0.5862], ["Hf", 0.1116, 0.8076, 0.7705], ["O", 0.7883, 0.0425, 0.8591], ["O", 0.6889, 0.416, 0.4306], ["Si", 0.5766, 0.4737, 0.1995], ["Hf", 0.7411, 0.4568, 0.0053], ["O", 0.3287, 0.0997, 0.2498], ["O", 0.8722, 0.972, 0.2365], ["O", 0.1795, 0.7042, 0.6613], ["Si", 0.3857, 0.7264, 0.1248], ["Si", 0.0992, 0.2764, 0.0821], ["O", 0.9788, 0.5739, 0.1797], ["Si", 0.4149, 0.0609, 0.9277], ["O", 0.6656, 0.2598, 0.5806], ["O", 0.1211, 0.943, 0.0253], ["Si", 0.573, 0.4983, 0.4454], ["O", 0.8437, 0.1292, 0.669], ["O", 0.0711, 0.3715, 0.1748], ["O", 0.677, 0.218, 0.7851], ["O", 0.5488, 0.0279, 0.9386], ["Si", 0.7542, 0.8995, 0.2404], ["Si", 0.1253, 0.1694, 0.4835], ["O", 0.6647, 0.9555, 0.3301], ["O", 0.0719, 0.333, 0.9624], ["O", 0.6373, 0.3291, 0.9937], ["O", 0.8691, 0.4424, 0.8971], ["O", 0.1659, 0.25, 0.5815], ["Si", 0.9758, 0.3486, 0.4283], ["O", 0.069, 0.2539, 0.3905], ["O", 0.1075, 0.7328, 0.0885], ["O", 0.4631, 0.7699, 0.4167], ["Si", 0.4786, 0.5499, 0.9818], ["Si", 0.3415, 0.1589, 0.1301], ["O", 0.5222, 0.746, 0.1401], ["O", 0.888, 0.7031, 0.0257], ["O", 0.9507, 0.809, 0.8372], ["O", 0.6761, 0.9074, 0.1281], ["O", 0.4381, 0.5041, 0.8614], ["Si", 0.6208, 0.3034, 0.6997], ["O", 0.9204, 0.4167, 0.3291], ["Si", 0.6682, 0.0538, 0.418], ["Hf", 0.0069, 0.0086, 0.1335], ["O", 0.56, 0.0322, 0.5012], ["Si", 0.8792, 0.1251, 0.5424], ["O", 0.6371, 0.0142, 0.698], ["Si", 0.3342, 0.7651, 0.3628], ["O", 0.7656, 0.7637, 0.2387], ["O", 0.2918, 0.3508, 0.7438], ["O", 0.0593, 0.4418, 0.7767], ["Si", 0.5247, 0.7236, 0.5259], ["O", 0.3514, 0.975, 0.8445], ["O", 0.2026, 0.7808, 0.8962], ["Si", 0.6028, 0.2545, 0.104], ["O", 0.1848, 0.9403, 0.704], ["O", 0.7273, 0.8142, 0.945], ["O", 0.6867, 0.553, 0.1576], ["O", 0.3075, 0.1275, 0.6931], ["O", 0.6234, 0.3438, 0.2058], ["O", 0.22, 0.0841, 0.4351], ["O", 0.1203, 0.0009, 0.2548], ["Hf", 0.4381, 0.4626, 0.6996], ["O", 0.0499, 0.5547, 0.9684], ["O", 0.4815, 0.4494, 0.5339], ["Si", 0.0095, 0.6393, 0.0665], ["O", 0.4182, 0.6725, 0.6103], ["O", 0.6146, 0.4358, 0.7199], ["O", 0.2568, 0.6942, 0.4551], ["Si", 0.7353, 0.0965, 0.7529], ["O", 0.8586, 0.2602, 0.477], ["O", 0.6664, 0.187, 0.3791], ["Si", 0.7102, 0.2871, 0.4587], ["O", 0.8894, 0.9343, 0.0189]]}, "run_times": ["r²SCAN and HSE06 on the channel in our DFT code, 2 runs (3 to 12 atoms): 24 to 45 s each on 16 vCPUs (AMD EPYC, Intel Xeon).", "melt, quench and vibrations of the glass with PET-MAD, 6 runs (105 atoms): 878 to 936 s each on 4 vCPUs (Intel Xeon).", "r²SCAN relaxation of the glass in our DFT code, 6 runs (105 atoms): 92 to 231 s each on 16 vCPUs (AMD EPYC, Intel Xeon).", "levels of the glass in our DFT code, once with HSE06 and twice with dielectric-dependent PBE0, 6 runs (105 atoms): 227 to 608 s each on 16 vCPUs (AMD EPYC, Intel Xeon).", "melt and quench of the film with PET-MAD, 16 runs (147 atoms): 2,229 to 2,864 s each on 4 vCPUs (AMD EPYC).", "relaxation of the sheet on the film with PET-MAD and D3, 16 runs (183 atoms): 374 to 1,262 s each on 4 vCPUs (AMD EPYC).", "r²SCAN+rVV10 relaxation of the stack in our DFT code, 16 runs (183 atoms): 107 to 355 s each on 16 vCPUs (AMD EPYC, Intel Xeon)."]}